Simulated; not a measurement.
{"defect": "interstitial H", "place": "2.1 Å into the amorphous Al₂O₃ from interface 2, orthorhombic Hf₀.₅Zr₀.₅O₂(100) over amorphous Al₂O₃", "stack": "orthorhombic Hf₀.₅Zr₀.₅O₂(100) on amorphous Al₂O₃", "series": ["interstitial H in a stack of orthorhombic Hf₀.₅Zr₀.₅O₂(100) on amorphous Al₂O₃, by its depth at interface 2, orthorhombic Hf₀.₅Zr₀.₅O₂(100) over amorphous Al₂O₃"], "model": "The clean cell has 285 atoms and is 11.3 × 11.3 Å in the plane. It repeats 13 Å of orthorhombic Hf₀.₅Zr₀.₅O₂ and 11 Å of amorphous Al₂O₃, with no vacuum. The periodic stack has 13 Å of orthorhombic Hf₀.₅Zr₀.₅O₂(100), at its own lattice, and 11 Å of amorphous Al₂O₃, with two abrupt interfaces and no hydrogen. The crystal's longest axis is normal to the interfaces, so it is polarised along them, and not across them. The glass was melted and quenched between the crystal's faces, with springs to keep the crystal whole, on the learned potential NEP89, and then annealed on the learned potential PET-MAD, while a restraint kept the layers from polarising along the normal. This one was chosen from 8 that r²SCAN relaxed, by their energies, gaps, built-in fields and odd coordinations. It was made with Hf, of which Zr then replaced half, in an ordered pattern. r²SCAN aged it by keeping whichever of 322 local disturbances lowered it, and relaxed its atoms and its period. The disorder of so small a cell leaves a built-in field of about 0.3 V/nm in the orthorhombic Hf₀.₅Zr₀.₅O₂, in r²SCAN. It is one model of many possible local structures.", "method": "Plane-wave PAW DFT in our DFT code, with waves that fade out about a cutoff of 510 eV and end at 561, the one k-point (¼, ¼, ¼) and 0.01 eV of Gaussian smearing. The meta-GGA r²SCAN and the screened hybrid HSE06 each relaxed all the atoms, at a fixed lattice. The learned potential PET-MAD, which knows no charge, relaxed 112 starts near this site and proposed 32 forms. Rough neutral single points, and then the relaxed states' orbitals, suggested which charges could be stable with the Fermi level between about 0.1 and 5.8 eV on HSE06's scale below. No charge past ±4 was tried, nor past ±2 in a cell that differs from the clean one only by an O atom or an added H. r²SCAN relaxed the likeliest forms, and some that were built by rule, with the charge +1, 0 or −1. In each charge that it held, it also relaxed any new form among the lowest two that another learned potential found from those forms and 32 or more distortions. That search had two rounds, whose starts and forms are counted together, repeats included. The second had more and other distortions, and handed up to twice as many forms to r²SCAN. HSE06 relaxed the lowest of them and further starts, with the charge +1, 0 or −1. Each charge's lowest state was then solved again, in every functional, with a free spin and a search for lower electronic states. A charge counts only if it stays at the defect. Its periodic images are removed by this study's own solution of Komsa and Pasquarello's model, with a Gaussian charge and a fitted dipole between layers of calculated permittivity, lined up at the far atoms. As a check, HSE06 relaxed each state again in a cell of twice the area, without that search. A layer's band edges are calculated apart, in the same functional on a k-mesh, and lined up by the potential at its inner atoms. They are the bulk material's, and lack a thin layer's confinement, though a monolayer's are those of the lone sheet. A crystal's have r²SCAN's shift from spin–orbit coupling, which nothing else has, and a glass's lie in the tails of its bands. No energy has vibrations or temperature.", "known_errors": "Against 10 measured levels of dangling bonds at Si and SiC under SiO₂, HSE06 was 0.58 eV off on average (28% of the gap). That failed our check, as it did no better between like cases than predicting no change. On Si its +1/0 levels were on average 0.31 eV too low (28%), and its 0/−1 levels 0.13 eV too high (12%). On SiC those of a C adatom over a second-layer C, which may not be the measured centre, were 2.01 eV too high (62%). Against 46 measured levels of main-group defects in bulk crystals, placed in the middle of such stacks' channels, HSE06 gave a value for 43, and was 0.13 eV off on average (7% of the gap). That missed our marks, but beat predicting no change between like cases. Against 24 measured levels of transition metals placed likewise, HSE06 was 0.18 eV off on average (13% of the gap). That passed our check. Against 9 measured levels in insulators, which are less surely assigned, HSE06 gave a value for 7, and was 0.54 eV off on average (8% of the insulator's calculated gap), mostly too low. That missed our marks, but beat predicting no change between like cases. Against 36 measured valence offsets at insulators, HSE06 was 0.73 eV off on average (36% of their size), mostly too low. That missed our marks, but beat predicting no change between like cases. HSE06's isotropic hyperfine couplings were a median of 22% from 9 measured ones. That missed our marks, but beat predicting no change between like cases. A 4×4 k-mesh moved r²SCAN's formation energies of seven defects by up to 0.03 eV (about 1%) in a stack on Si that is 12 Å wide, and a Si vacancy's by 0.18 eV (about 5%) in one of 11 Å. The search for forms had one round unless the method says two, and it can miss a lower one, above all in a glass. After one round, a harder search put some charge over 0.1 eV lower in r²SCAN in 18 of 70 random defects, by 0.55 eV on average (19% of those formation energies) and up to 1.3. After two, a third round did so in 8 of 50 others, by 0.47 eV on average (23% of those formation energies) and up to 1.0. A state with fewer than two unpaired electrons had our DFT code's light search for lower electronic states, and its standard one lowered none of 180 such states. In 139 defects, VASP's r²SCAN levels on the same structures differed by 0.02 eV on average (0.8% of the first layer's HSE06 gap).", "notes": ["In HSE06 the valence band of amorphous Al₂O₃ reaches into the gap of orthorhombic Hf₀.₅Zr₀.₅O₂, to 0.40 eV, so a level or a Fermi level under that lies in that band.", "At a level outside the gap of orthorhombic Hf₀.₅Zr₀.₅O₂, one of the two charges would in time give its carrier to those bands. It stays at the defect here, since this thin cell's gap is wider or its own atoms hold it."], "conventions": "Edges, levels and orbitals count from each functional's own valence edge of orthorhombic Hf₀.₅Zr₀.₅O₂, where that layer comes nearest to the defect. A formation energy has the Fermi level there, and exchanges atoms with H₂ molecules. Atoms keep their numbers in the clean stack. The near atoms' places count from the defect's centre, with z across the layers. Each is at its periodic image nearest that, so a bond may cross the cell's edge. An IAO charge is an atom's charge in our DFT code's intrinsic atomic orbitals. A distortion includes any shift of whole layers against each other, which so small a cell can exaggerate.", "band_edges_eV": {"HSE06": {"orthorhombic Hf₀.₅Zr₀.₅O₂": {"valence": 0.0, "conduction": 5.57}, "amorphous Al₂O₃": {"valence": 0.4, "conduction": 5.84}}, "HISS": {"orthorhombic Hf₀.₅Zr₀.₅O₂": {"valence": 0.0, "conduction": 6.44}, "amorphous Al₂O₃": {"valence": 0.39, "conduction": 6.9}}, "TASK": {"orthorhombic Hf₀.₅Zr₀.₅O₂": {"valence": 0.0, "conduction": 5.2}, "amorphous Al₂O₃": {"valence": 0.49, "conduction": 6.6}}, "r²SCAN": {"orthorhombic Hf₀.₅Zr₀.₅O₂": {"valence": 0.0, "conduction": 4.45}, "amorphous Al₂O₃": {"valence": 0.47, "conduction": 4.84}}, "G₀W₀ from HSE06, in the bulk crystal, on HSE06's scale, with no like correction to the defect's levels": {"known_error": "G₀W₀'s edges aren't shown to be better than the hybrids'. It has no vertex terms or vibrations, its gap of Si is 1.41 eV, or 26% over the 1.12 measured at room temperature, and a start from r²SCAN made seven crystals' gaps 6 to 15% narrower.", "orthorhombic Hf₀.₅Zr₀.₅O₂": {"valence": -0.77, "conduction": 5.62}}}, "lowest held charges as the Fermi level rises through the gap of orthorhombic Hf₀.₅Zr₀.₅O₂": {"HSE06": ["+1", "−1"], "HISS": ["+1", "−1"], "TASK": ["+1", "−1"], "r²SCAN": ["+1", "−1"]}, "charge_transition_levels": [{"charges": "+1/0", "eV": {"HSE06": 5.74, "HISS": 6.4, "TASK": 5.42, "r²SCAN": 4.77}, "against orthorhombic Hf₀.₅Zr₀.₅O₂": {"over the conduction edge": ["HSE06", "TASK", "r²SCAN"], "in the gap": ["HISS"]}, "in_HSE06": {"both_charges_can_be_the_lowest": false, "mass_weighted_distortion_angstrom_root_u": 8.2, "note": "The two charges differ in their bonds, so the distortion and any relaxation energy include that rebonding, which may have a barrier.", "from the edges of orthorhombic Hf₀.₅Zr₀.₅O₂, eV": {"over_valence": 5.74, "under_conduction": -0.17}, "from the edges of amorphous Al₂O₃, eV": {"over_valence": 5.34, "under_conduction": 0.1}, "eV in a cell of twice the area": 5.68}}, {"charges": "+1/−1", "eV": {"HSE06": 3.95, "HISS": 4.6, "TASK": 3.39, "r²SCAN": 3.12}, "against orthorhombic Hf₀.₅Zr₀.₅O₂": {"in the gap": ["HSE06", "HISS", "TASK", "r²SCAN"]}, "in_HSE06": {"both_charges_can_be_the_lowest": true, "mass_weighted_distortion_angstrom_root_u": 8.9, "note": "The two charges differ in their bonds, so the distortion and any relaxation energy include that rebonding, which may have a barrier.", "from the edges of orthorhombic Hf₀.₅Zr₀.₅O₂, eV": {"over_valence": 3.95, "under_conduction": 1.62}, "from the edges of amorphous Al₂O₃, eV": {"over_valence": 3.55, "under_conduction": 1.89}, "eV in a cell of twice the area": 3.91}}, {"charges": "0/−1", "eV": {"HSE06": 2.16, "HISS": 2.79, "TASK": 1.36, "r²SCAN": 1.46}, "against orthorhombic Hf₀.₅Zr₀.₅O₂": {"in the gap": ["HSE06", "HISS", "TASK", "r²SCAN"]}, "in_HSE06": {"both_charges_can_be_the_lowest": false, "mass_weighted_distortion_angstrom_root_u": 2.7, "note": "The two charges differ in their bonds, so the distortion and any relaxation energy include that rebonding, which may have a barrier.", "from the edges of orthorhombic Hf₀.₅Zr₀.₅O₂, eV": {"over_valence": 2.16, "under_conduction": 3.4}, "from the edges of amorphous Al₂O₃, eV": {"over_valence": 1.76, "under_conduction": 3.67}, "at the fixed atoms of charge 0": {"vertical_level_eV": 4.23, "relaxation_energy_eV": 2.07}, "at the fixed atoms of charge −1": {"vertical_level_eV": 0.53, "relaxation_energy_eV": 1.63}, "eV in a cell of twice the area": 2.14}}], "U = E(q+1) + E(q−1) − 2E(q), in eV, by q": {"0": {"HSE06": -3.58, "HISS": -3.61, "TASK": -4.05, "r²SCAN": -3.31}}, "charge_states": [{"charge": "+1", "formation_energy_eV": {"HSE06": -3.3, "HISS": -3.91, "r²SCAN": -2.49}, "in_HSE06": {"net_spin_moment_mu_B": 0, "atoms": [{"atom": "H286", "bonds_angstrom": {"O272": 1.011}, "iao_charge": 0.38}, {"atom": "Hf7", "bonds_angstrom": {"O132": 1.996, "O127": 2.029, "O147": 2.059, "O91": 2.083, "O116": 2.112, "O106": 2.164}, "iao_charge": 1.48, "iao_charge_in_the_clean_stack": 1.52}, {"atom": "O246", "bonds_angstrom": {"Al203": 1.769, "Al199": 1.811, "Zr3": 2.109}, "bond_angles_degrees": [103.4, 122.6, 130.3], "iao_charge": -0.86, "iao_charge_in_the_clean_stack": -0.85}, {"atom": "O132", "bonds_angstrom": {"Al199": 1.852, "Hf7": 1.996, "Zr2": 2.432}, "bond_angles_degrees": [108.9, 120.4, 130.6], "iao_charge": -0.83, "iao_charge_in_the_clean_stack": -0.83}, {"atom": "Al166", "bonds_angstrom": {"O275": 1.857, "O148": 1.867, "O135": 1.878, "O279": 1.914, "O276": 1.944}, "iao_charge": 1.28, "iao_charge_in_the_clean_stack": 1.24}, {"atom": "Al203", "bonds_angstrom": {"O246": 1.769, "O210": 1.781, "O221": 1.783, "O134": 1.798}, "bond_angles_degrees": [85.0, 89.3, 90.0, 118.5, 119.8, 143.7], "iao_charge": 1.31, "iao_charge_in_the_clean_stack": 1.31}, {"atom": "O272", "bonds_angstrom": {"H286": 1.011, "Al174": 1.801, "Al199": 1.896}, "bond_angles_degrees": [106.0, 112.4, 122.3], "iao_charge": -0.79, "iao_charge_in_the_clean_stack": -0.89}], "new_bonds_angstrom": {"O272–H286": 1.01}, "broken_bonds_angstrom": {"Hf7–O246": 3.29, "O132–Al166": 2.84, "Al203–O272": 2.58}, "largest_move_of_a_host_atom_angstrom": {"within 5 Å": 0.81, "beyond": 0.2}, "included_correction_for_periodic_images_eV": 0.07, "near_atoms_angstrom": {"O246": [0.9, 0.71, 1.49], "Al203": [1.25, -1.01, 1.24], "O269": [-1.54, 1.53, -0.52], "O272": [2.26, 0.66, -0.44], "Al193": [-2.39, 0.22, 0.33], "O215": [-1.97, -1.38, -0.37], "O210": [1.69, -2.21, 0.0], "O134": [0.03, -1.42, 2.49], "Al199": [1.95, 2.03, 0.83], "O240": [-2.13, 0.15, 2.06], "Al174": [1.86, 0.86, -2.19], "Al173": [-0.93, 2.87, 0.49], "O258": [1.37, -0.72, -2.65], "Al159": [-1.44, -1.78, -2.07], "O214": [0.48, 1.85, -2.44], "Zr3": [-0.4, 0.7, 3.15], "H286": [3.21, 0.32, -0.42], "O221": [2.53, -1.77, 2.22], "O127": [1.49, 0.54, 4.13], "O279": [3.26, 3.04, -0.14], "O132": [2.34, 2.93, 2.4], "O147": [4.0, 0.56, 2.2], "Hf7": [3.13, 1.65, 3.71], "O276": [5.41, 2.37, 0.49], "O148": [3.0, 5.12, 1.11], "Al166": [4.51, 4.04, 0.91], "O106": [3.88, 0.0, 4.89], "Zr2": [1.92, 5.24, 3.04], "O91": [2.64, 2.89, 5.31], "O116": [4.97, 2.29, 4.54], "O275": [-5.45, 4.97, 0.05], "O135": [5.56, 4.38, 2.43]}}, "change of HSE06's formation energy in a cell of twice the area, eV": 0.06, "higher_forms_without_the_electronic_search": {"r²SCAN": [{"eV_higher": 0.48, "net_spin_moment_mu_B": 0, "new_bonds_angstrom": {"Al174–O231": 2.09, "O272–H286": 0.97}, "broken_bonds_angstrom": {"Hf7–O246": 3.25, "O132–Al166": 2.86, "Al203–O272": 2.88}}, {"eV_higher": 0.64, "net_spin_moment_mu_B": 0, "new_bonds_angstrom": {"Zr5–O276": 2.37, "O133–Al163": 1.99, "Al168–O272": 1.87, "Al174–O231": 1.92, "Al185–O230": 1.95, "Al190–O263": 2.02, "O214–H286": 0.98}, "broken_bonds_angstrom": {"Hf7–O246": 3.35, "O132–Al166": 2.81, "Al151–O230": 2.61, "Al152–O231": 2.59, "Al168–O276": 2.83, "Al203–O272": 3.39}}, {"eV_higher": 0.9, "net_spin_moment_mu_B": 0, "new_bonds_angstrom": {"Al190–O263": 2.02, "O214–H286": 0.99}, "broken_bonds_angstrom": {"Al204–O214": 2.3}}, {"eV_higher": 0.94, "net_spin_moment_mu_B": 0, "new_bonds_angstrom": {"O269–H286": 0.98}, "broken_bonds_angstrom": {"Al204–O269": 2.56}}]}}, {"charge": "0", "formation_energy_eV": {"HSE06": 2.44, "HISS": 2.49, "r²SCAN": 2.28}, "in_HSE06": {"net_spin_moment_mu_B": 1, "atoms": [{"atom": "H286", "bonds_angstrom": {}, "iao_charge": 0.06}], "largest_move_of_a_host_atom_angstrom": {"within 5 Å": 0.09, "beyond": 0.02}, "hirshfeld_spins": {"H286": 0.48, "O272": 0.13, "Al203": 0.09, "O269": 0.08}, "hyperfine_couplings_MHz": [{"atom": "H286", "isotope": "H-1", "isotropic": 1228.5, "principal_values": [1221.1, 1227.4, 1236.9]}, {"atom": "O272", "isotope": "O-17", "isotropic": -44.5, "principal_values": [-89.7, -22.1, -21.8]}, {"atom": "O269", "isotope": "O-17", "isotropic": -36.4, "principal_values": [-64.6, -22.4, -22.3]}, {"atom": "O134", "isotope": "O-17", "isotropic": -14.3, "principal_values": [-24.9, -9.1, -9.0]}], "localised_orbitals": [{"eV": 0.26, "spin": "up", "filling": 1.0, "share_on_the_near_atoms": 0.69, "largest_shares": {"H286": 0.27, "O272": 0.19, "O208": 0.13, "O269": 0.11}}, {"eV": 3.73, "spin": "down", "filling": 0.0, "share_on_the_near_atoms": 0.93, "largest_shares": {"H286": 0.57, "O272": 0.11}}], "included_correction_for_periodic_images_eV": 0.0, "near_atoms_angstrom": {"H286": [0.0, 0.0, 0.0], "Al203": [1.52, -0.69, 1.09], "O272": [2.01, 0.6, -0.25], "O269": [-1.48, 1.51, -0.5], "Al193": [-2.38, 0.22, 0.34], "O215": [-2.04, -1.39, -0.39], "O246": [1.42, 1.0, 2.01], "O134": [0.19, -1.19, 2.38], "O210": [1.72, -2.15, -0.03], "Al174": [1.83, 0.8, -1.98], "O240": [-2.08, 0.15, 2.07], "O258": [1.37, -0.72, -2.64], "Al173": [-0.9, 2.88, 0.5], "O214": [0.49, 1.8, -2.43], "Al199": [2.11, 2.11, 0.81], "Al159": [-1.47, -1.8, -2.07], "Zr3": [-0.35, 0.71, 3.16]}}, "change of HSE06's formation energy in a cell of twice the area, eV": 0.0, "higher_forms_without_the_electronic_search": {"r²SCAN": [{"eV_higher": 0.27, "net_spin_moment_mu_B": 1, "new_bonds_angstrom": {"O134–Al193": 2.08, "O134–H286": 0.97}, "broken_bonds_angstrom": {"Hf8–O134": 4.08}}]}}, {"charge": "−1", "formation_energy_eV": {"HSE06": 4.6, "HISS": 5.28, "r²SCAN": 3.74}, "in_HSE06": {"net_spin_moment_mu_B": 0, "atoms": [{"atom": "H286", "bonds_angstrom": {"Al203": 1.704}, "iao_charge": -0.3}], "new_bonds_angstrom": {"Al203–H286": 1.7}, "largest_move_of_a_host_atom_angstrom": {"within 5 Å": 0.25, "beyond": 0.09}, "localised_orbitals": [{"eV": 1.19, "spin": "both", "filling": 1.0, "share_on_the_near_atoms": 0.89, "largest_shares": {"H286": 0.46, "O272": 0.08, "O134": 0.08, "O269": 0.08}}], "included_correction_for_periodic_images_eV": 0.07, "near_atoms_angstrom": {"H286": [-0.19, -0.09, 0.46], "Al203": [1.33, -0.64, 1.0], "O272": [2.11, 0.63, -0.24], "Al193": [-2.19, 0.19, 0.36], "O269": [-1.57, 1.62, -0.56], "O215": [-2.08, -1.44, -0.41], "O210": [1.65, -2.15, -0.06], "O246": [1.46, 1.03, 2.06], "Al174": [1.83, 0.81, -1.95], "O134": [0.15, -1.23, 2.55], "O240": [-2.1, 0.15, 2.13], "O258": [1.36, -0.7, -2.64], "Al173": [-0.88, 2.89, 0.48], "O214": [0.49, 1.82, -2.42], "Al159": [-1.48, -1.8, -2.07], "Al199": [2.15, 2.1, 0.81], "Zr3": [-0.34, 0.69, 3.14]}}, "change of HSE06's formation energy in a cell of twice the area, eV": -0.02, "higher_forms_without_the_electronic_search": {"r²SCAN": [{"eV_higher": 0.49, "net_spin_moment_mu_B": 0, "new_bonds_angstrom": {"Zr5–O276": 2.31, "Hf17–O124": 2.82, "Al153–O255": 2.16, "Al168–H286": 1.69, "Al174–H286": 1.61, "Al185–O230": 1.94}, "broken_bonds_angstrom": {"O132–Al199": 2.89, "Al151–O230": 2.67, "Al168–O276": 2.99, "Al203–O246": 2.75}}, {"eV_higher": 0.57, "net_spin_moment_mu_B": 0, "new_bonds_angstrom": {"Zr3–H286": 2.0, "O147–Al203": 1.99, "Al193–H286": 1.8}, "broken_bonds_angstrom": {"O134–Al203": 3.11}}, {"eV_higher": 1.18, "net_spin_moment_mu_B": 0, "new_bonds_angstrom": {"Al153–O255": 2.16, "Al173–H286": 1.89, "Al190–H286": 1.59}}, {"eV_higher": 1.27, "net_spin_moment_mu_B": 0, "new_bonds_angstrom": {"O133–Al163": 2.03, "Al153–O255": 2.05, "Al168–H286": 1.7, "Al174–H286": 1.79, "Al199–H286": 1.68}, "broken_bonds_angstrom": {"Zr2–O132": 3.11, "Al199–O279": 2.85, "Al203–O246": 2.87}}]}}], "agreement_of_the_functionals": {"formation_energies_of_one_sign": "3 of 3"}, "run_times": ["r²SCAN relaxation in our DFT code, 28 runs (285 to 286 atoms): 137 to 1,821 s each on 16 vCPUs (AMD EPYC, AMD EPYC 9755, Intel Xeon, Intel Xeon 6975P-C).", "search of the defect's forms with the learned potential PET-MAD, 2 runs (286 atoms): 1,020 to 1,310 s each on 16 vCPUs (AMD EPYC).", "r²SCAN single point with a search for lower states in our DFT code, 4 runs (285 to 286 atoms): 318 to 1,440 s each on 16 vCPUs (AMD EPYC, Intel Xeon).", "r²SCAN rough single points on the proposed forms in our DFT code, 8 runs (286 atoms): 164 to 577 s each on 16 vCPUs (AMD EPYC, AMD EPYC 9755, Intel Xeon, Intel Xeon 6975P-C).", "relaxations with a learned potential, and not DFT, 6 runs (286 atoms): 11 to 26 s each on one shared H100.", "HSE06 relaxation in our DFT code, 3 runs (285 to 286 atoms): 685 to 1,857 s each on 16 vCPUs (AMD EPYC, AMD EPYC 9755, Intel Xeon).", "HSE06 single point with a search for lower states in our DFT code (285 atoms): 51 s on one H200.", "HSE06 relaxation in our DFT code (286 atoms): 1,172 s on 32 vCPUs (AMD EPYC 9755).", "HSE06 single point with a search for lower states in our DFT code, 6 runs (286 atoms): 1,133 to 4,364 s each on 32 vCPUs (AMD EPYC, Intel Xeon).", "HISS single point with a search for lower states in our DFT code, 3 runs (286 atoms): 951 to 1,739 s each on 32 vCPUs (AMD EPYC).", "HISS single point with a search for lower states in our DFT code (285 atoms): 72 s on one H200.", "TASK single point with a search for lower states in our DFT code, 4 runs (285 to 286 atoms): 287 to 827 s each on 16 vCPUs (AMD EPYC, Intel Xeon).", "HSE06 relaxation in our DFT code, 4 runs (570 to 571 atoms): 32 to 92 s each on one H100."]}